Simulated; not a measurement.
{"formula": "Li3DySb2", "space_group": "P-3m1", "property": "point defect", "of": {"defect": "Dy on Li's site", "site": ["Li", "1a", 0, 0, 0]}, "method": {"name": "r²SCAN supercell at one k-point, searched from several starting structures in PBEsol, corrected for its size, and set against HSE06's band edges, with the 4f electrons of Dy held in the core, as many as Dy³⁺ has", "program": "VASP 6.6.1, with our DFT code for the band edges and the permittivity, and pydefect 0.10.1 for the correction", "known_error": "This sort of defect wasn't checked systematically, but donors' levels deeper than 0.1 eV were 0.4 eV from measured ones on average, and anion vacancies' 0.6 eV; any level at which the 4f shell of Dy gains or loses an electron is missing, and so is any charge that needs one; formation energies were 0.5 eV off for Schottky and Frenkel pairs, nearly all in halides, and a like calculation of neutral oxygen vacancies was 0.8 eV off; those tests had no host whose gap r²SCAN closes."}, "notes": ["Charges from +2 to 0 were calculated, in a supercell of 54 atoms whose images lie 10.6 Å apart. There, at one mean-value k-point, away from Γ, VASP relaxed eleven defect structures with PBEsol, and then, with r²SCAN, the best at each charge that the defect held. A relaxation stops, often at its first step in the second functional, once it is predicted to gain under 4 meV more in the first or 8 meV in the second, and that gain is counted. One that runs out of steps may have up to 50 meV left. The size correction (after Kumagai and Oba) uses a static permittivity of 24 to 28 by axis, from our DFT code's perturbation theory with r²SCAN. That functional gives this crystal next to no gap, so the permittivity is a rough one, from a coarse k-mesh that avoids the points of high symmetry. Of two sites it is on the one that is lowest at a charge of +2, by 0.76 eV in PBEsol. Its other charges were started only there, and on another site its levels may differ.", "The remaining notes are on the crystal's structure and ground state.", "Dy is calculated as trivalent, with its 4f electrons held in the core, so their moment and levels are left out. Its PAW file is pslibrary's, regenerated with an added f projector that was set by agreement with VASP.", "The ground state's values with spin–orbit coupling are our DFT code's without it, plus the changes that VASP finds in r²SCAN, since our DFT code can't add it with our PAW files that hold 4f electrons in the core."], "caution": "Some of these results are doubtful; see the notes after them.", "values": {"host_band_gap_eV": 0.12, "stable_charges": [2, 1, 0], "further_charges_may_be_stable": true, "transition_levels": [{"charges": "+2/+1", "above_valence_band_eV": 0.1, "below_conduction_band_eV": 0.03, "kind": "shallow donor"}, {"charges": "+1/0", "above_valence_band_eV": 0.12, "below_conduction_band_eV": 0.01, "kind": "shallow donor"}], "formation_energy_with_fermi_level_at_valence_band_top_eV": {"+2": 0.49, "+1": 0.59, "0": 0.71}, "formation_energy_with_fermi_level_in_mid_gap_eV": 0.62, "growth_for_these_energies": {"favours_the_defect": "most", "chemical_potentials_from_elements_at_0_K_eV": {"Dy": -0.27, "Li": -0.18}, "in_equilibrium_with": ["solid LiDySb (structure by analogy)"]}, "opposite_growth": {"chemical_potentials_from_elements_at_0_K_eV": {"Dy": -2.8, "Li": -0.97}, "in_equilibrium_with": ["solid Li₂Sb from the Materials Project"], "adds_to_formation_energy_eV": 1.74}}, "structure": {"cell": {"a": 4.527, "c": 7.172}, "sites": [["Li", "1a", 0, 0, 0], ["Li", "2d", "1/3", "2/3", 0.1475], ["Dy", "1b", 0, 0, 0.5], ["Sb", "2d", "1/3", "2/3", 0.7479]], "relaxed_in": "r²SCAN", "starting_structure": "a calculated one from the Materials Project"}, "ground_state": {"method": "r²SCAN", "program": "our DFT code", "energy_above_hull_meV_per_atom": 0, "magnetic_order_without_4f_moments": "none"}, "notes_on_the_results": {"notes": ["Aligned by the mean electrostatic potential, HSE06's valence-band top lies 0.13 eV below r²SCAN's, and its conduction-band bottom 0.01 eV below r²SCAN's, whose gap is 0.01 eV with the supercell's settings. Since its bands meet or nearly do, r²SCAN's edges needn't be the same states as HSE06's, so whatever rests on them is rough. Spin–orbit coupling is left out, and may narrow that gap by up to a few tenths of an eV. The 4f electrons of Dy are held in the core, so any band edge, level or trapping that they would bring is left out. Unless it is said below, a deep level stays put while those edges move, so its depth changes by that edge's shift.", "The level (+2/+1) is shallow: no deeper state of its electron was found by a search that began in PBEsol, and a hydrogen-like model with a calculated band mass of 0.32 free-electron masses binds it by roughly 0.026 eV. The level (+1/0) is shallow: no deeper state of its electron was found by a search that began in PBEsol, and a hydrogen-like model with a calculated band mass of 0.32 free-electron masses binds it by under 0.01 eV.", "At a charge of +2, it has 6 Li at 2.99 Å, 6 Sb at 3.16 Å and 2 Dy at 3.68 Å, where Li had 6 Li at 2.82 Å, 6 Sb at 3.18 Å and 2 Dy at 3.59 Å.", "No run was made at a negative charge, since the search stops where PBEsol shows no level of the defect's own for more electrons, so such a state isn't ruled out.", "These further numbers aren't settled. A state at a charge of +1 isn't counted, since some of the charge is in a band. If it is counted, then by r²SCAN's own states, at +2 and +1, (+2/+1) lies 0.00 eV above the valence-band top. A carrier in a wide orbital is counted from its band edge there, and moves with it from r²SCAN to HSE06. The energy of so spread an electron depends on the cell. At its one k-point, the perfect crystal's lowest empty level lies 0.28 eV above the conduction-band bottom. The formation energy in mid-gap is then 0.56 eV, under the conditions of growth that favour the defect most.", "The level (+2/+1) lies so near the valence-band top that the charge +2 may not be stable. With so narrow a gap in r²SCAN the bands are far from parabolic, so the band mass is rough, and so is a shallow level's depth. Only the nearest neighbours are listed, so longer bonds may be left out.", "The remaining notes are on the crystal's structure and ground state.", "The ground state's bands, in r²SCAN, touch or overlap only slightly, and that functional can close a real gap."]}, "run_times": {"this_property": ["Our DFT code, r²SCAN single point, 2 runs (6 atoms): 6 s (100 k-points) and 8 s (384 k-points) on 4 vCPUs (AMD EPYC).", "Our DFT code, HSE06 single point with band energies (6 atoms, 144 k-points, bands at 1 k-point): 38 s on 16 vCPUs (AMD EPYC).", "Our DFT code, r²SCAN single point with band energies (6 atoms, 196 k-points, bands at 4 k-points): 7 s on 4 vCPUs (AMD EPYC).", "Our DFT code, r²SCAN DFPT permittivity and Born charges with their ground state (6 atoms, 75 k-points): 1.8 min on 4 vCPUs (AMD EPYC).", "Our DFT code, r²SCAN DFPT Γ-point phonons with their ground state (6 atoms, 75 k-points): 4.2 min on 4 vCPUs (AMD EPYC).", "pydefect, finite-size charge corrections, 8 runs: 2 to 3 s each on 4 vCPUs, summing to 20 s.", "Its runs, timed or not, include those on the perfect crystal, and any on an element, but not those behind its hull of competing phases."]}}